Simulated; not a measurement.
{"formula": "Sn3Se2S2", "space_group": "C2/m", "property": "infrared spectrum", "method": {"name": "r²SCAN+rVV10, from the harmonic vibrations at Γ and the Born charges, with the response to a field in r²SCAN", "program": "dft", "known_error": "In our tests of r²SCAN on 200 measured infrared and Raman lines of 41 crystals, half of the frequencies were within 1.6% and nine in ten within 7%, soft ones worst, but no intensity was compared with a measurement."}, "notes": ["By symmetry, the optical modes are 6Ag + 3Bg, seen in Raman spectra alone; and 3Au + 6Bu, seen in infrared spectra alone.", "Only a few kinds of bond are examined in naming a mode's motion, so it may also stretch others.", "The lines are at their harmonic, transverse frequencies. Stability away from Γ wasn't calculated. Intensities are areas, averaged over directions and for a mole of the formula as it's written. A relative one has the largest as 100, and is null where symmetry forbids the line. Brackets give the direction of the field that is absorbed. Only the main shares of the kinetic energy are given.", "The values leave out spin–orbit coupling."], "caution": "Some of these results are doubtful; see the notes after them.", "structure": {"cell": {"a": 12.36, "b": 3.861, "c": 9.126, "beta": 116.39}, "sites": [["Sn", "2a", 0, 0, 0], ["Sn", "4i", 0.206, 0, 0.7266], ["Se", "4i", 0.1508, 0, 0.3156], ["S", "4i", 0.3713, 0, 0.0372]], "relaxed_in": "r²SCAN+rVV10", "starting_structure": "a calculated one from the Alexandria database"}, "values": {"infrared_active_lines": 9, "strongest_line_cm-1": 133, "its_intensity_km_per_mol": 598, "total_intensity_km_per_mol": 2497, "highest_polar_longitudinal_frequency_cm-1": 281, "lines": [{"frequency_cm-1": 49, "symmetry": "Bg", "relative_intensity": null, "raman_active": true, "kinetic_energy": "Sn 71%, Se 29%"}, {"frequency_cm-1": 51, "symmetry": "Ag", "relative_intensity": null, "raman_active": true, "kinetic_energy": "Sn 69%, Se 29%"}, {"frequency_cm-1": 59, "symmetry": "Bu (⊥ b)", "relative_intensity": 11, "raman_active": false, "kinetic_energy": "Sn 75%"}, {"frequency_cm-1": 75, "symmetry": "Au (∥ b)", "relative_intensity": 0, "raman_active": false, "kinetic_energy": "Sn 85%"}, {"frequency_cm-1": 85, "symmetry": "Ag", "relative_intensity": null, "raman_active": true, "kinetic_energy": "Sn 82%"}, {"frequency_cm-1": 131, "symmetry": "Bu (⊥ b)", "relative_intensity": 3, "raman_active": false, "kinetic_energy": "Sn 60%, Se 28%"}, {"frequency_cm-1": 133, "symmetry": "Au (∥ b)", "relative_intensity": 100, "raman_active": false, "kinetic_energy": "Se 60%, Sn 37%", "motion": "stretches Sn–Se"}, {"frequency_cm-1": 137, "symmetry": "Bg", "relative_intensity": null, "raman_active": true, "kinetic_energy": "Se 71%, Sn 29%", "motion": "stretches Sn–Se"}, {"frequency_cm-1": 166, "symmetry": "Ag", "relative_intensity": null, "raman_active": true, "kinetic_energy": "Se 80%", "motion": "stretches Sn–Se"}, {"frequency_cm-1": 180, "symmetry": "Bu (⊥ b)", "relative_intensity": 54, "raman_active": false, "kinetic_energy": "Se 54%, Sn 42%", "motion": "stretches Sn–Se"}, {"frequency_cm-1": 181, "symmetry": "Ag", "relative_intensity": null, "raman_active": true, "kinetic_energy": "Se 73%, Sn 25%", "motion": "stretches Sn–Se"}, {"frequency_cm-1": 200, "symmetry": "Au (∥ b)", "relative_intensity": 89, "raman_active": false, "kinetic_energy": "S 77%, Sn 16%", "motion": "stretches Sn–S"}, {"frequency_cm-1": 211, "symmetry": "Bu (⊥ b)", "relative_intensity": 37, "raman_active": false, "kinetic_energy": "Sn 56%, Se 44%", "motion": "stretches Sn–Se"}, {"frequency_cm-1": 226, "symmetry": "Bg", "relative_intensity": null, "raman_active": true, "kinetic_energy": "S 99%", "motion": "stretches Sn–S"}, {"frequency_cm-1": 226, "symmetry": "Bu (⊥ b)", "relative_intensity": 72, "raman_active": false, "kinetic_energy": "S 70%, Sn 26%", "motion": "stretches Sn–S"}, {"frequency_cm-1": 242, "symmetry": "Ag", "relative_intensity": null, "raman_active": true, "kinetic_energy": "S 88%", "motion": "stretches Sn–S"}, {"frequency_cm-1": 258, "symmetry": "Bu (⊥ b)", "relative_intensity": 51, "raman_active": false, "kinetic_energy": "S 80%, Sn 18%", "motion": "stretches Sn–S"}, {"frequency_cm-1": 285, "symmetry": "Ag", "relative_intensity": null, "raman_active": true, "kinetic_energy": "S 97%", "motion": "stretches Sn–S"}]}, "ground_state": {"method": "r²SCAN+rVV10", "program": "dft", "energy_above_hull_meV_per_atom": 44, "magnetic_order": "none"}, "notes_on_the_results": {"notes": ["The second strongest line, at 200 cm⁻¹, is 89% as strong as the strongest, so a small error could make them change places.", "The Born charges, as means over directions and each element's atoms, are 3.16 for Sn, −2.12 for Se and −2.62 for S. A line's dipole needn't follow from the mean Born charges, since their principal values run from 1.73 to 5.57 for Sn and from −2.69 to −1.72 for Se.", "The remaining notes are on the crystal's structure and ground state.", "The crystal's relaxation began in space group P-1 with 7 atoms in the primitive cell, and ended within 0.03 Å of the higher symmetry of space group C2/m.", "At its size, the gap in r²SCAN+rVV10 is typically 20 to 40% too narrow, by our tests, and can be under half the real one."]}, "run_times": {"this_property": ["r²SCAN+rVV10 finite-difference Γ-point phonons with their ground state (7 atoms, 120 k-points): 95 s on 16 vCPUs (AMD EPYC).", "r²SCAN DFPT permittivity and Born charges with their ground state (7 atoms, 120 k-points, further k-points of its own for the field's response): 1.7 min on 16 vCPUs (AMD EPYC).", "Together these used 52 vCPU-minutes."]}}